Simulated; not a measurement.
{"formula": "KNa2PuCl6", "space_group": "R3", "property": "band gap", "method": {"name": "HSE06, without phonons or spin–orbit coupling", "program": "dft", "known_error": "We have no test on such magnets, and in our tests on four magnetic dioxides of actinides HSE06 missed the measured gap by 0.3 eV on average."}, "notes": ["HSE06's band edges were sought on its k-mesh, at points where the ground state's bands lie at or near their edges, and where its own levels pointed to a narrower gap. So a place that symmetry doesn't fix is usually taken from those bands, and is only rough.", "Spin–orbit coupling, which is left out, splits a partly filled f shell, and may change this gap markedly.", "Coordinates of k are in the reciprocal axes of the conventional cell.", "The remaining notes are on the crystal's structure and ground state.", "A partly filled 5f shell has several states in r²SCAN, and a calculation can end in one that is up to 0.1 eV per atom above the lowest, with another gap and another ranking of the magnetic orders.", "r²SCAN puts the filled 5f levels of plutonium too high and the empty ones too low, so the real gap may be much wider than r²SCAN's, as it was by 1.5 to 2 eV in our tests of three dioxides.", "r²SCAN+rVV10 can choose the wrong magnetic order, or give one to a crystal that really has none."], "caution": "The crystal's structure or ground state is in some doubt; see the notes after the results.", "structure": {"cell": {"a": 7.122, "c": 19.148}, "sites": [["K", "3a", 0, 0, 0], ["Na", "3a", 0, 0, 0.2025], ["Na", "3a", 0, 0, 0.7144], ["Pu", "3a", 0, 0, 0.5169], ["Cl", "9b", 0.0106, 0.3472, 0.7819], ["Cl", "9b", 0.0732, 0.7183, 0.2773]], "relaxed_in": "r²SCAN+rVV10", "starting_structure": "a calculated one from the Alexandria database"}, "values": {"band_gap_eV": 3.77, "gap_type": "direct", "valence_top_at": "near k = (0, 0.33, 0.67)", "conduction_bottom_at": "near k = (0, 0.33, 0.67)", "least_direct_gap_eV": 3.77, "band_gap_with_spin_orbit_eV": null}, "ground_state": {"method": "r²SCAN+rVV10", "program": "dft", "energy_above_hull_meV_per_atom": 50, "band_gap_eV": 1.14, "band_gap_with_spin_orbit_eV": 0.98, "magnetic_order": "ferromagnetic", "kind_of_order_is_decided_in_this_method": false}, "notes_on_the_results": {"notes": ["Both edges belong to the majority spin.", "The valence bands are as high at the zone-boundary point k = (0.5, 0, 0.5), to within 0.01 eV.", "HSE06 with spin–orbit coupling isn't set up here for magnets. The change that the coupling makes in r²SCAN+rVV10 would leave a gap of 3.61 eV, but what it does to this partly filled shell there needn't hold in HSE06.", "The remaining notes are on the crystal's structure and ground state.", "The ground state's moments on plutonium are the spins alone, without the orbital moments that spin–orbit coupling brings. The real moments on plutonium, and their order, may be quite different, or they may vanish.", "The magnetic order is undecided, since the lowest states are too close to rank with confidence.", "A distortion to a lower symmetry strains the crystal by up to 0.3% and shifts atoms by up to 0.04 Å, which is averaged out in the structure that is given."]}, "run_times": {"this_property": ["HSE06 single point with band energies, 2 runs (10 atoms, 3×3×3 k-mesh, bands at 7 k-points, spin-polarised): 5.5 to 7.7 min each on 16 vCPUs.", "PBEsol+U single point, 2 runs (10 atoms, 12 k-points, spin-polarised): 25 to 50 s each on 4 vCPUs (Intel Xeon).", "PBEsol+U search for the lowest filling of the orbitals (10 atoms, 12 k-points, spin-polarised, light settings): 82 s on 4 vCPUs (Intel Xeon).", "Together these used 3.7 vCPU-hours."]}}